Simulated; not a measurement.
{"formula": "Sr2Pt2Ge", "space_group": "Fdd2", "property": "band gap", "method": {"name": "HSE06, without phonons or spin–orbit coupling", "program": "dft", "known_error": "In our tests HSE06 closed several narrow gaps, of up to 0.3 eV, and an optical one of 0.75 eV. A zero can also be false where the real crystal has a lower symmetry."}, "structure": {"cell": {"a": 10.074, "b": 15.968, "c": 5.889}, "sites": [["Sr", "16b", 0.0831, 0.203, 0], ["Pt", "16b", 0.0913, 0.1269, 0.4989], ["Ge", "8a", 0, 0, 0.2857]], "relaxed_in": "r²SCAN", "starting_structure": "a guess, made by putting other elements into another crystal's structure, and relaxing or resizing it with learned potentials"}, "values": {"band_gap_eV": 0.0, "band_gap_with_spin_orbit_eV": null}, "ground_state": {"method": "r²SCAN", "program": "dft", "energy_above_hull_meV_per_atom": 18, "band_gap_eV": 0.0, "band_gap_with_spin_orbit_eV": 0.0, "magnetic_order": "none"}, "notes_on_the_results": {"notes": ["HSE06 with spin–orbit coupling wasn't run, since so plain a metal would have no gap with it either."]}, "run_times": {"this_property": ["HSE06 single point with band energies (10 atoms, 75 k-points, bands at 12 k-points): 48 s on 16 vCPUs (AMD EPYC)."]}}